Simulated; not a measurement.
{"formula": "C32H34Cl4O6W2", "space_group": "P-1", "property": "electric field gradients and quadrupole couplings", "method": {"name": "r²SCAN+rVV10", "program": "dft", "known_error": "In our tests on 74 crystals, 83 quadrupole couplings of various elements lay typically 10% from the measured ones, and within 25% four times in five, though small ones can be far off."}, "notes": ["The gradients are for atoms at rest. Vzz is the tensor's principal value of largest size. A coupling is the size of eQVzz/h, for the isotope's tabulated quadrupole moment Q (Stone, IAEA, INDC(NDS)-0833, 2021). A site's number counts its element's sites in the structure's order.", "Spin–orbit coupling is left out, which can move the gradients at and beside W. In our tests it moved some heavy elements' by next to nothing, and Bi's in Bi₂Se₃ by over half.", "We haven't compared a gradient at W with measurement, so the known error doesn't cover it.", "Our tests had no ²H. Where water or a CH₃, NH₃ or NH₄ group turns, a measured coupling is an average, and can be far smaller.", "The remaining notes are on the crystal's structure and ground state.", "In a crystal of molecules, the gap in r²SCAN+rVV10 was typically 35 to 45% narrower than by G₀W₀ in our tests."], "structure": {"cell": {"a": 6.549, "b": 11.34, "c": 11.475, "alpha": 88.45, "beta": 84.5, "gamma": 85.25}, "sites": [["W", "2i", 0.0946, 0.2522, 0.2229], ["H", "2i", -0.0286, 0.1109, 0.7802], ["H", "2i", 0.1415, 0.7526, 0.1558], ["H", "2i", 0.1851, 0.3658, 0.4993], ["H", "2i", 0.252, 0.4873, 0.4083], ["H", "2i", 0.2031, 0.1603, 0.5108], ["H", "2i", 0.2989, 0.0304, 0.4366], ["H", "2i", 0.3139, 0.5385, 0.2194], ["H", "2i", 0.3327, 0.8055, 0.9898], ["H", "2i", 0.3752, 0.484, 0.077], ["H", "2i", 0.3584, 0.9933, 0.828], ["H", "2i", 0.4333, 0.9592, 0.2658], ["H", "2i", 0.4419, 0.4021, 0.4794], ["H", "2i", 0.4997, 0.3183, 0.9737], ["H", "2i", 0.3998, -0.0016, 0.1179], ["H", "2i", 0.4141, 0.1743, 0.9781], ["H", "2i", 0.4273, 0.5015, 0.8306], ["H", "2i", 0.4684, 0.1175, 0.5], ["C", "2i", 0.0139, 0.0432, 0.0371], ["C", "2i", 0.051, 0.7935, 0.2303], ["C", "2i", 0.0308, 0.6623, 0.9093], ["C", "2i", 0.042, 0.121, 0.1056], ["C", "2i", 0.0909, 0.8538, 0.6862], ["C", "2i", 0.0998, 0.6282, 0.6915], ["C", "2i", 0.3026, 0.3974, 0.435], ["C", "2i", 0.3307, 0.1209, 0.4528], ["C", "2i", 0.3457, 0.3173, 0.3331], ["C", "2i", 0.3616, 0.1908, 0.3417], ["C", "2i", 0.3949, 0.3513, 0.2129], ["C", "2i", 0.4146, 0.4747, 0.167], ["C", "2i", 0.4203, 0.146, 0.2273], ["C", "2i", 0.4379, 0.2451, 0.1469], ["C", "2i", 0.4752, 0.0204, 0.1944], ["C", "2i", 0.5079, 0.233, 0.0198], ["O", "2i", 0.0962, 0.6144, 0.9893], ["O", "2i", 0.1835, 0.9217, 0.6318], ["O", "2i", 0.2157, 0.5604, 0.6422], ["Cl", "2i", 0.1878, 0.7614, 0.3566], ["Cl", "2i", 0.1924, 0.2654, 0.7556]], "relaxed_in": "r²SCAN+rVV10", "starting_structure": "a measured one from the Crystallography Open Database"}, "values": {"sites": {"W": {"Vzz_1e21_V_per_m2": 17.1, "asymmetry": 0.21}, "H1": {"Vzz_1e21_V_per_m2": 2.67, "asymmetry": 0.05, "isotope": "2H", "quadrupole_coupling_size_MHz": 0.185, "highest_NQR_line_MHz": 0.141}, "H2": {"Vzz_1e21_V_per_m2": 2.74, "asymmetry": 0.04, "isotope": "2H", "quadrupole_coupling_size_MHz": 0.19, "highest_NQR_line_MHz": 0.144}, "H3": {"Vzz_1e21_V_per_m2": 2.8, "asymmetry": 0.03, "isotope": "2H", "quadrupole_coupling_size_MHz": 0.193, "highest_NQR_line_MHz": 0.147}, "H4": {"Vzz_1e21_V_per_m2": 2.81, "asymmetry": 0.04, "isotope": "2H", "quadrupole_coupling_size_MHz": 0.194, "highest_NQR_line_MHz": 0.148}, "H5": {"Vzz_1e21_V_per_m2": 2.8, "asymmetry": 0.03, "isotope": "2H", "quadrupole_coupling_size_MHz": 0.194, "highest_NQR_line_MHz": 0.147}, "H6": {"Vzz_1e21_V_per_m2": 2.83, "asymmetry": 0.03, "isotope": "2H", "quadrupole_coupling_size_MHz": 0.196, "highest_NQR_line_MHz": 0.148}, "H7": {"Vzz_1e21_V_per_m2": 2.81, "asymmetry": 0.04, "isotope": "2H", "quadrupole_coupling_size_MHz": 0.194, "highest_NQR_line_MHz": 0.148}, "H8": {"Vzz_1e21_V_per_m2": 2.71, "asymmetry": 0.03, "isotope": "2H", "quadrupole_coupling_size_MHz": 0.187, "highest_NQR_line_MHz": 0.142}, "H9": {"Vzz_1e21_V_per_m2": 2.82, "asymmetry": 0.04, "isotope": "2H", "quadrupole_coupling_size_MHz": 0.195, "highest_NQR_line_MHz": 0.148}, "H10": {"Vzz_1e21_V_per_m2": 2.73, "asymmetry": 0.03, "isotope": "2H", "quadrupole_coupling_size_MHz": 0.189, "highest_NQR_line_MHz": 0.143}, "H11": {"Vzz_1e21_V_per_m2": 2.82, "asymmetry": 0.04, "isotope": "2H", "quadrupole_coupling_size_MHz": 0.195, "highest_NQR_line_MHz": 0.148}, "H12": {"Vzz_1e21_V_per_m2": 2.78, "asymmetry": 0.03, "isotope": "2H", "quadrupole_coupling_size_MHz": 0.192, "highest_NQR_line_MHz": 0.146}, "H13": {"Vzz_1e21_V_per_m2": 2.84, "asymmetry": 0.04, "isotope": "2H", "quadrupole_coupling_size_MHz": 0.197, "highest_NQR_line_MHz": 0.15}, "H14": {"Vzz_1e21_V_per_m2": 2.76, "asymmetry": 0.03, "isotope": "2H", "quadrupole_coupling_size_MHz": 0.191, "highest_NQR_line_MHz": 0.145}, "H15": {"Vzz_1e21_V_per_m2": 2.75, "asymmetry": 0.03, "isotope": "2H", "quadrupole_coupling_size_MHz": 0.19, "highest_NQR_line_MHz": 0.144}, "H16": {"Vzz_1e21_V_per_m2": 2.75, "asymmetry": 0.04, "isotope": "2H", "quadrupole_coupling_size_MHz": 0.19, "highest_NQR_line_MHz": 0.144}, "H17": {"Vzz_1e21_V_per_m2": 2.8, "asymmetry": 0.03, "isotope": "2H", "quadrupole_coupling_size_MHz": 0.193, "highest_NQR_line_MHz": 0.147}, "C1": {"Vzz_1e21_V_per_m2": -1.65, "asymmetry": 0.53}, "C2": {"Vzz_1e21_V_per_m2": -4.86, "asymmetry": 0.75}, "C3": {"Vzz_1e21_V_per_m2": -6.29, "asymmetry": 0.19}, "C4": {"Vzz_1e21_V_per_m2": -3.43, "asymmetry": 0.02}, "C5": {"Vzz_1e21_V_per_m2": -6.32, "asymmetry": 0.16}, "C6": {"Vzz_1e21_V_per_m2": -6.08, "asymmetry": 0.05}, "C7": {"Vzz_1e21_V_per_m2": 1.03, "asymmetry": 0.17}, "C8": {"Vzz_1e21_V_per_m2": 1.01, "asymmetry": 0.26}, "C9": {"Vzz_1e21_V_per_m2": 2.62, "asymmetry": 0.13}, "C10": {"Vzz_1e21_V_per_m2": 2.68, "asymmetry": 0.08}, "C11": {"Vzz_1e21_V_per_m2": 2.39, "asymmetry": 0.1}, "C12": {"Vzz_1e21_V_per_m2": 0.99, "asymmetry": 0.22}, "C13": {"Vzz_1e21_V_per_m2": 2.73, "asymmetry": 0.13}, "C14": {"Vzz_1e21_V_per_m2": 2.23, "asymmetry": 0.15}, "C15": {"Vzz_1e21_V_per_m2": 1.08, "asymmetry": 0.21}, "C16": {"Vzz_1e21_V_per_m2": 1.06, "asymmetry": 0.25}, "O1": {"Vzz_1e21_V_per_m2": 0.53, "asymmetry": 0.34, "isotope": "17O", "quadrupole_coupling_size_MHz": 0.327, "highest_NQR_line_MHz": 0.096}, "O2": {"Vzz_1e21_V_per_m2": -0.71, "asymmetry": 0.61, "isotope": "17O", "quadrupole_coupling_size_MHz": 0.437, "highest_NQR_line_MHz": 0.123}, "O3": {"Vzz_1e21_V_per_m2": 1.24, "asymmetry": 0.41, "isotope": "17O", "quadrupole_coupling_size_MHz": 0.765, "highest_NQR_line_MHz": 0.222}, "Cl1": {"Vzz_1e21_V_per_m2": 36.1, "asymmetry": 0.06, "Vzz_axis": "towards a neighbouring C", "isotope": "35Cl", "quadrupole_coupling_size_MHz": 71.3, "highest_NQR_line_MHz": 35.7}, "Cl2": {"Vzz_1e21_V_per_m2": 37.3, "asymmetry": 0.07, "Vzz_axis": "towards a neighbouring C", "isotope": "35Cl", "quadrupole_coupling_size_MHz": 73.8, "highest_NQR_line_MHz": 36.9}}}, "ground_state": {"method": "r²SCAN+rVV10", "program": "dft", "energy_above_hull_meV_per_atom": 262, "magnetic_order": "none"}, "notes_on_the_results": {"notes": ["By Löwdin's projections, Cl1's p orbital along the axis of Vzz holds 1.27 electrons, and the two across it 1.95 each on average; Cl2's p orbital along the axis of Vzz holds 1.26 electrons, and the two across it 1.95 each on average. These counts move charge from anions to cations, so they compare only between sites with like neighbours, and to about 0.03 electron. In our tests such counts followed large changes of a gradient, but not always those of about 10%."]}, "run_times": {"this_property": ["r²SCAN+rVV10 single point with electric field gradients (78 atoms, 54 k-points): 33 s on 16 vCPUs (AMD EPYC).", "r²SCAN+rVV10 single point (78 atoms, 54 k-points): 40 s on 16 vCPUs (AMD EPYC).", "Together these used 19 vCPU-minutes."]}}